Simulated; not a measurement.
{"material": "amorphous SiO₂/largely crystalline HfO₂ with an oxide layer of P, at 3.6×10¹⁴ cations/cm²", "family": "thinner and thicker dipole layers between amorphous silica and largely crystalline hafnia", "design": {"dopant": "P", "codopant": null, "share": 50, "cations": 4}, "added_cations_1e14_per_cm2": {"P": 3.63}, "method": "Learned potentials made this structure. NEP89 quenched the two films, and PET-MAD relaxed them, and then, with every mass set to 25 u, melted the middle of the stack at 5000 K, held it at 3200 K for 4.5 ps, cooled it to 1400 K in 9 ps and then to 100 K, and relaxed it. r²SCAN at 500 eV (PAW, Γ point, dipole correction) then relaxed it for up to 12 steps, towards 0.12 eV/Å. Atoms tagged 0 stayed where the potentials put them, and those tagged 2 moved as one body. The undoped stacks' and crystalline oxides' values were calculated beforehand in the DFT code, with the same PAW files. A threshold shift is the vacuum step of a blank, which is the same stack with a layer of HfO₂, less this stack's. In trials with P alone, at eight cations a cell, no chain of bonds joined the silica to the hafnia in 3 of 16 cells. The shift of such a cell is that of two separate faces with the oxide between them, and not of a bonded gate stack. The blank's layer has as many cations as this one. What HSE06 adds to the blank is taken from a blank with eight. No cell was tested for whether bonds still join the silica to the hafnia.", "check_against_measurements": "At this dose the method failed its check. With La, Al and Y, mean shifts from the blank were 0.165 V off, where predicting no shift gives 0.166, though the three came out in the measured order. From the stack with no layer, which wasn't the check's zero, they were 0.05 V off. The measured values were interpolated or scaled from other doses, and the other elements and quantities are unchecked at this one. No measured shift was compared for P.", "limits": "There is no silicon channel, gate metal or fixed charge, and the layer was put at the interface by hand. The potentials have no explicit long-range electrostatics. PET-MAD's energies favour large dipoles more than r²SCAN's do, so it probably exaggerates differences between layers. The slab's free faces can set its gap. The melt's height is fixed by an assumed volume for each oxide, which the added thickness mostly repeats.", "note": "This is one small glass. Its step scatters from glass to glass by 0.6 to 1.2 V, depending on the layer, so only the mean of many is a prediction. A state's shares are as the DFT code divides it among the atoms, and another division would give other shares.", "zero_of_the_shifts": "The blank only adds HfO₂ to HfO₂, which should shift nothing, yet its vacuum step lies 0.21 ± 0.05 V from that of the stack with no layer, for an unknown cause. So the zero of these shifts is unsure by about that much, and those from the blank were mostly more negative than the measured ones.", "threshold_shift_of_all_cells_V": {"mean": -0.43, "standard_error": 0.091, "cells": 123, "mean_from_the_stack_with_no_layer": -0.207}, "r2SCAN": {"vacuum_step_hafnia_less_silica_eV": -1.9, "slab_gap_eV": 3.873, "highest_filled_state_shares": {"Si": 0.02, "O": 0.95, "Hf": 0.03, "P": 0.0}, "lowest_empty_state_shares": {"Si": 0.0, "O": 0.42, "Hf": 0.57, "P": 0.0}, "threshold_shift_V": 0.207, "largest_force_left_eV_per_angstrom": 0.11, "dopants": {"P": {"effective_coordination_number": 3.91, "oxygen_bond_angstrom": 1.535, "share_of_its_oxygens_on_Si": 0.13, "share_of_its_oxygens_on_Hf": 0.73}}, "Si_O_Si_bridges": 42, "oxygens_on_one_Si": 12, "O_O_bonds": 0}, "structure_from_the_learned_potentials": {"cell_angstrom": [10.5, 10.5, 29.0], "elements": "Si Si O O O Si O Si Si O O Si O O Si O O O O O O Si O O Si Si Si Si O O O Si O O O O Si O Si O O O O O Si O O O Si O O Si O Si O O Si O O O Si O Si O O O O O Si O Si O Hf O Hf O O O O O O O O O Hf Hf Hf Hf O O O O O O O Hf Hf Hf O O O O O Hf Hf O O O O Hf O Hf O O O Hf O Hf Hf O Hf O O Hf O O O O Hf Hf Hf O Hf O O O O O Hf O Hf O O O O O P O P O O O O O P O P O", "tags": "11010011101110000100101101000010011000100000001101111100010111110011101111111111112121212122211211222122222122221212212212121221212111212111122211111111111111", "positions_angstrom": [[9.53, 5.544, 12.641], [5.743, 7.523, 9.735], [6.332, 1.3, 5.425], [2.165, 5.729, 10.274], [5.314, 8.679, 8.632], [4.929, 1.329, 6.279], [4.794, 1.583, 12.063], [8.434, 3.633, 10.749], [1.097, 9.684, 11.773], [9.841, 3.925, 7.152], [8.714, 5.13, 11.308], [2.257, 7.586, 18.157], [2.561, 10.315, 12.176], [1.359, 10.039, 5.672], [8.41, 9.022, 7.619], [3.289, 8.158, 5.852], [5.456, 6.79, 6.648], [9.73, 2.651, 11.2], [3.045, 9.826, 7.864], [9.927, 9.384, 7.19], [4.544, 6.565, 10.235], [8.284, 3.799, 7.614], [2.255, 2.099, 11.014], [1.204, 8.738, 17.698], [10.483, 0.13, 6.317], [9.225, 8.615, 13.226], [7.74, 1.018, 6.199], [6.879, 6.454, 7.343], [4.402, 2.863, 6.359], [0.426, 1.409, 7.187], [0.418, 0.359, 10.796], [3.821, 6.833, 6.631], [3.861, 0.31, 5.588], [6.585, 5.624, 15.156], [9.006, 3.638, 16.215], [8.003, 7.577, 7.014], [0.567, 2.962, 7.578], [3.082, 6.84, 8.109], [0.635, 2.001, 10.556], [7.867, 2.301, 7.186], [8.279, 9.181, 9.211], [9.19, 0.723, 5.446], [6.716, 6.516, 8.962], [3.444, 5.372, 6.004], [4.472, 10.071, 8.638], [1.948, 3.514, 7.004], [7.219, 1.741, 13.44], [4.045, 0.144, 10.08], [2.856, 9.693, 6.234], [9.007, 6.962, 13.241], [7.032, 2.992, 11.254], [3.447, 5.821, 9.295], [6.457, 8.338, 10.892], [5.159, 4.901, 15.25], [8.104, 3.951, 9.205], [0.556, 2.949, 9.196], [3.469, 4.04, 6.954], [0.257, 9.242, 13.127], [7.447, 10.14, 6.981], [1.747, 6.188, 17.499], [6.486, 1.643, 11.996], [0.817, 1.543, 17.06], [1.692, 6.717, 11.48], [0.577, 5.87, 12.257], [3.98, 4.497, 8.459], [5.157, 0.792, 7.812], [1.281, 8.225, 11.001], [6.968, 0.412, 11.0], [3.434, 0.95, 11.356], [7.414, 4.981, 6.918], [7.612, 9.454, 10.692], [8.705, 9.168, 11.807], [7.872, 1.372, 19.527], [2.366, 2.128, 19.867], [7.743, 6.66, 19.312], [3.926, 7.5, 18.112], [9.9, 0.348, 19.211], [1.461, 3.667, 15.841], [9.391, 6.587, 16.065], [9.311, 4.31, 13.632], [6.04, 2.376, 19.94], [0.857, 3.908, 18.32], [2.397, 9.477, 23.566], [3.469, 4.593, 19.253], [2.395, 2.793, 22.041], [4.381, 1.602, 15.523], [5.894, 8.042, 22.047], [10.066, 5.026, 17.052], [4.145, 6.639, 21.561], [8.368, 0.91, 15.819], [9.396, 9.474, 23.571], [7.644, 9.161, 21.754], [2.394, 1.417, 23.513], [9.308, 8.042, 19.884], [4.56, 10.315, 14.356], [4.147, 0.128, 23.138], [2.764, 4.328, 17.46], [7.669, 7.288, 15.541], [2.395, 6.668, 23.516], [0.645, 9.161, 21.751], [0.648, 6.64, 21.56], [5.926, 0.685, 16.45], [0.645, 3.911, 21.748], [5.895, 2.794, 22.041], [7.646, 0.127, 23.139], [2.393, 4.226, 23.568], [7.643, 6.641, 21.56], [3.809, 2.392, 17.375], [4.144, 1.39, 21.557], [7.646, 5.377, 23.14], [0.648, 1.389, 21.555], [9.395, 2.793, 22.041], [9.285, 2.711, 19.908], [5.896, 4.222, 23.57], [5.898, 7.94, 19.819], [4.145, 5.377, 23.142], [7.646, 1.389, 21.556], [4.593, 6.142, 19.597], [0.646, 5.377, 23.139], [9.396, 6.664, 23.514], [0.329, 9.124, 19.429], [4.146, 3.911, 21.753], [6.277, 5.314, 19.452], [9.395, 8.043, 22.045], [7.18, 7.576, 17.568], [4.148, 9.164, 21.75], [9.395, 1.413, 23.51], [2.111, 7.938, 19.814], [2.396, 8.044, 22.044], [5.513, 8.928, 17.951], [0.646, 0.128, 23.137], [5.146, 3.299, 14.935], [4.274, 1.739, 19.295], [2.434, 1.486, 15.116], [5.895, 9.471, 23.575], [3.505, 7.976, 14.685], [9.396, 4.224, 23.568], [4.782, 10.427, 19.016], [8.74, 2.641, 14.553], [9.039, 5.43, 18.628], [0.556, 2.132, 19.054], [5.896, 1.411, 23.508], [7.646, 3.911, 21.751], [5.892, 6.662, 23.516], [3.813, 9.626, 16.608], [2.931, 6.965, 12.522], [4.412, 9.13, 15.288], [0.096, 1.891, 14.615], [7.364, 0.9, 16.914], [4.101, 5.559, 14.123], [5.732, 8.476, 15.784], [4.389, 5.141, 16.645], [8.363, 8.91, 14.541], [7.468, 10.292, 18.049], [1.168, 2.14, 15.678], [5.401, 7.495, 13.112], [4.097, 6.987, 13.518], [7.447, 2.194, 17.748]]}, "structure_after_r2SCAN": {"cell_angstrom": [10.5, 10.5, 29.0], "elements": "Si Si O O O Si O Si Si O O Si O O Si O O O O O O Si O O Si Si Si Si O O O Si O O O O Si O Si O O O O O Si O O O Si O O Si O Si O O Si O O O Si O Si O O O O O Si O Si O Hf O Hf O O O O O O O O O Hf Hf Hf Hf O O O O O O O Hf Hf Hf O O O O O Hf Hf O O O O Hf O Hf O O O Hf O Hf Hf O Hf O O Hf O O O O Hf Hf Hf O Hf O O O O O Hf O Hf O O O O O P O P O O O O O P O P O", "tags": "11010011101110000100101101000010011000100000001101111100010111110011101111111111112121212122211211222122222122221212212212121221212111212111122211111111111111", "positions_angstrom": [[9.601, 5.545, 12.634], [5.752, 7.534, 9.735], [6.332, 1.3, 5.425], [2.196, 5.736, 10.303], [5.314, 8.679, 8.632], [4.929, 1.329, 6.279], [4.815, 1.605, 12.041], [8.471, 3.645, 10.744], [1.133, 9.694, 11.78], [9.841, 3.925, 7.152], [8.824, 5.138, 11.275], [2.306, 7.484, 18.215], [2.587, 10.339, 12.197], [1.359, 10.039, 5.672], [8.41, 9.022, 7.619], [3.289, 8.158, 5.852], [5.456, 6.79, 6.648], [9.744, 2.634, 11.2], [3.045, 9.826, 7.864], [9.927, 9.384, 7.19], [4.557, 6.572, 10.232], [8.284, 3.799, 7.614], [2.271, 2.106, 11.005], [1.272, 8.664, 17.8], [10.483, 0.13, 6.317], [9.25, 8.607, 13.227], [7.74, 1.018, 6.199], [6.879, 6.454, 7.343], [4.402, 2.863, 6.359], [0.426, 1.409, 7.187], [0.447, 0.355, 10.797], [3.821, 6.833, 6.631], [3.861, 0.31, 5.588], [6.59, 5.631, 15.233], [8.966, 3.612, 16.165], [8.003, 7.577, 7.014], [0.567, 2.962, 7.578], [3.082, 6.84, 8.109], [0.653, 2.0, 10.552], [7.867, 2.301, 7.186], [8.279, 9.181, 9.211], [9.19, 0.723, 5.446], [6.716, 6.516, 8.962], [3.444, 5.372, 6.004], [4.472, 10.071, 8.638], [1.948, 3.514, 7.004], [7.205, 1.731, 13.443], [4.048, 0.134, 10.085], [2.856, 9.693, 6.234], [9.041, 6.955, 13.223], [7.068, 3.034, 11.289], [3.46, 5.825, 9.297], [6.45, 8.364, 10.893], [5.161, 4.915, 15.303], [8.104, 3.951, 9.205], [0.556, 2.949, 9.196], [3.469, 4.04, 6.954], [0.274, 9.249, 13.118], [7.447, 10.14, 6.981], [1.786, 6.097, 17.557], [6.504, 1.663, 11.981], [0.82, 1.483, 17.046], [1.759, 6.733, 11.513], [0.661, 5.893, 12.324], [3.98, 4.497, 8.459], [5.157, 0.792, 7.812], [1.34, 8.233, 11.021], [6.998, 0.445, 10.98], [3.452, 0.963, 11.348], [7.414, 4.981, 6.918], [7.616, 9.468, 10.693], [8.69, 9.178, 11.831], [7.942, 1.21, 19.572], [2.402, 1.968, 19.897], [7.786, 6.525, 19.335], [3.97, 7.443, 18.123], [9.942, 0.196, 19.242], [1.41, 3.654, 15.905], [9.445, 6.511, 16.078], [9.356, 4.3, 13.609], [6.106, 2.214, 19.984], [0.868, 3.803, 18.386], [2.459, 9.275, 23.62], [3.497, 4.477, 19.321], [2.457, 2.591, 22.095], [4.421, 1.617, 15.536], [5.956, 7.84, 22.1], [10.098, 4.924, 17.027], [4.207, 6.437, 21.614], [8.422, 0.887, 15.802], [9.458, 9.272, 23.625], [7.706, 8.959, 21.808], [2.456, 1.215, 23.567], [9.37, 7.892, 19.937], [4.66, 10.339, 14.382], [4.209, -0.074, 23.192], [2.784, 4.232, 17.531], [7.74, 7.257, 15.573], [2.457, 6.466, 23.57], [0.707, 8.959, 21.805], [0.71, 6.438, 21.614], [6.001, 0.844, 16.481], [0.707, 3.709, 21.802], [5.957, 2.592, 22.095], [7.708, -0.075, 23.193], [2.455, 4.024, 23.621], [7.706, 6.439, 21.614], [3.831, 2.331, 17.42], [4.206, 1.188, 21.611], [7.708, 5.175, 23.194], [0.71, 1.187, 21.609], [9.457, 2.591, 22.094], [9.35, 2.538, 19.978], [5.958, 4.02, 23.624], [5.945, 7.813, 19.865], [4.207, 5.175, 23.196], [7.708, 1.187, 21.61], [4.617, 6.044, 19.614], [0.708, 5.175, 23.192], [9.458, 6.462, 23.568], [0.384, 9.003, 19.53], [4.208, 3.709, 21.807], [6.291, 5.207, 19.479], [9.457, 7.841, 22.099], [7.245, 7.495, 17.612], [4.21, 8.962, 21.803], [9.457, 1.211, 23.563], [2.193, 7.764, 19.879], [2.458, 7.842, 22.098], [5.574, 8.834, 17.995], [0.708, -0.074, 23.191], [5.142, 3.322, 14.949], [4.323, 1.643, 19.327], [2.469, 1.529, 15.126], [5.957, 9.269, 23.629], [3.61, 8.017, 14.705], [9.458, 4.022, 23.622], [4.838, 10.336, 19.042], [8.764, 2.62, 14.505], [9.068, 5.315, 18.614], [0.6, 2.015, 19.056], [5.958, 1.209, 23.562], [7.708, 3.709, 21.805], [5.954, 6.46, 23.57], [3.917, 9.646, 16.638], [3.011, 7.007, 12.541], [4.517, 9.161, 15.318], [0.128, 1.883, 14.596], [7.452, 0.901, 16.925], [4.119, 5.595, 14.181], [5.837, 8.512, 15.824], [4.377, 5.096, 16.703], [8.426, 8.876, 14.575], [7.488, 10.224, 18.002], [1.173, 2.119, 15.681], [5.494, 7.467, 13.142], [4.171, 7.008, 13.544], [7.662, 2.132, 17.83]]}, "run_times": ["melt and quench of 2 cells with the learned potential PET-MAD, 64 runs (158 atoms): 2,179 to 6,415 s each on 4 vCPUs (AMD EPYC, Intel Xeon).", "r²SCAN relaxation, 128 runs (158 atoms): 103 to 735 s each on 16 vCPUs (AMD EPYC, Intel Xeon).", "HSE06 single point, 4 runs (158 atoms): 361 to 470 s each on 16 vCPUs (AMD EPYC)."]}